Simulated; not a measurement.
{"material": "amorphous SiO₂/largely crystalline HfO₂ with an oxide layer of 75% Sm and 25% Ta", "family": "dipole layers between amorphous silica and largely crystalline hafnia", "design": {"dopant": "Sm", "codopant": "Ta", "share": 25}, "added_cations_1e14_per_cm2": {"Sm": 5.44, "Ta": 1.81}, "method": "Learned potentials made this structure. NEP89 quenched the two films, and PET-MAD relaxed them, and then, with every mass set to 25 u, melted the middle of the stack at 5000 K, held it at 3200 K for 4.5 ps, cooled it to 1400 K in 9 ps and then to 100 K, and relaxed it. r²SCAN in our DFT code at 500 eV (PAW, Γ point, dipole correction) then relaxed it for up to 12 steps, towards 0.12 eV/Å. Atoms tagged 0 stayed where the potentials put them, and those tagged 2 moved as one body. The undoped stacks' and crystalline oxides' values were calculated beforehand in our DFT code, with the same PAW files. A threshold shift is the vacuum step of a blank, which is the same stack with a layer of HfO₂, less this stack's. The learned potential is poor for open 4f shells, so it melted Y in place of Sm, and only the DFT relaxation tells the two apart. There Sm is trivalent, with its 4f electrons held in the core, so their levels are left out of the gap.", "check_against_measurements": "This method missed its check: for six elements, differences between mean shifts were 0.32 V off, where 0.25 was allowed and predicting no change gives 0.44. That supports a large change's direction, and not its size. The other quantities are unchecked. No measured shift was compared for Sm.", "limits": "There is no silicon channel, gate metal or fixed charge, and the layer was put at the interface by hand. The potentials have no explicit long-range electrostatics. PET-MAD's energies favour large dipoles more than r²SCAN's do, so it probably exaggerates differences between layers. The slab's free faces can set its gap. The melt's height is fixed by an assumed volume for each oxide, which the added thickness mostly repeats.", "note": "This is one small glass. Its step scatters from glass to glass by 0.6 to 1.2 V, depending on the layer, so only the mean of many is a prediction. A state's shares are as our DFT code divides it among the atoms, and another division would give other shares.", "caution": "Some of these results are doubtful; see the notes after them.", "zero_of_the_shifts": "The blank only adds HfO₂ to HfO₂, which should shift nothing, yet its vacuum step lies 0.26 ± 0.05 V from that of the stack with no layer, for an unknown cause. So the zero of these shifts is unsure by about that much, and those from the blank were mostly more negative than the measured ones.", "threshold_shift_of_all_cells_V": {"mean": -0.351, "standard_error": 0.07, "cells": 128, "mean_from_the_stack_with_no_layer": -0.087}, "r2SCAN": {"vacuum_step_hafnia_less_silica_eV": 0.065, "slab_gap_eV": 3.479, "highest_filled_state_shares": {"Si": 0.0, "O": 0.95, "Hf": 0.05, "Ta": 0.0, "Sm": 0.0}, "lowest_empty_state_shares": {"Si": 0.01, "O": 0.39, "Hf": 0.05, "Ta": 0.54, "Sm": 0.01}, "threshold_shift_V": -1.67, "largest_force_left_eV_per_angstrom": 0.745, "dopants": {"Sm": {"effective_coordination_number": 5.32, "oxygen_bond_angstrom": 2.337, "share_of_its_oxygens_on_Si": 0.63, "share_of_its_oxygens_on_Hf": 0.48}, "Ta": {"effective_coordination_number": 5.06, "oxygen_bond_angstrom": 1.95, "share_of_its_oxygens_on_Si": 0.4, "share_of_its_oxygens_on_Hf": 0.6}}, "Si_O_Si_bridges": 38, "oxygens_on_one_Si": 20, "O_O_bonds": 0}, "structure_from_the_learned_potentials": {"cell_angstrom": [10.5, 10.5, 30.0], "elements": "Si Si O O Si O O Si O Si Si Si O O O O Si Si O O O O Si O O O O O Si O Si O O O O O Si O Si O Si O O O O O O O O O Si O Si Si Si Si O Si O O O O O Si Si O O O O O O Si O Hf O Hf O O O O O O O O O Hf O Hf Hf O O O O O O Hf Hf O Hf Hf O O O O O O Hf Hf O Hf Hf Hf O O Hf O Hf O O Hf O Hf O O Hf Hf O Hf O O O O O O Hf O O O O Hf O Hf O O Ta Sm O O O O O Sm O O Sm Sm O Sm O O O Sm O O Ta O", "tags": "0110000100011010001011010101101001010110101110000001011100011110110101012221211111212112122112121111211222211121222122222222121122211122112211111111111111111111111111", "positions_angstrom": [[4.136, 7.156, 6.576], [5.586, 3.938, 15.792], [7.641, 2.094, 10.997], [8.192, 3.64, 8.894], [0.783, 10.255, 6.228], [3.46, 0.611, 9.26], [5.888, 6.121, 8.794], [3.97, 6.265, 11.889], [10.328, 5.417, 8.173], [1.398, 2.364, 6.721], [1.23, 7.497, 6.147], [8.01, 8.795, 17.175], [7.448, 9.326, 18.662], [1.045, 3.868, 6.297], [2.202, 3.01, 9.967], [9.166, 0.664, 9.093], [3.33, 0.616, 7.652], [4.938, 7.411, 9.191], [8.162, 2.675, 14.729], [4.761, 0.127, 7.113], [10.173, 4.332, 14.13], [9.363, 4.076, 16.66], [5.347, 4.935, 7.772], [5.474, 10.421, 11.183], [4.253, 4.158, 8.682], [10.275, 9.158, 19.131], [7.31, 9.97, 7.329], [1.133, 6.547, 10.303], [9.318, 5.621, 13.555], [4.71, 5.647, 6.457], [8.673, 2.424, 9.894], [0.608, 2.029, 8.102], [0.932, 1.259, 5.592], [0.865, 0.625, 10.532], [3.703, 7.352, 8.135], [3.713, 4.823, 11.167], [5.804, 9.42, 7.397], [5.857, 9.098, 13.683], [1.508, 10.436, 11.91], [8.168, 1.87, 6.947], [0.914, 2.097, 9.728], [9.794, 10.191, 6.824], [5.985, 2.827, 16.933], [4.995, 6.087, 13.079], [0.923, 8.864, 11.686], [0.265, 6.257, 5.704], [1.03, 7.616, 7.776], [5.348, 8.243, 6.329], [2.071, 10.156, 7.246], [5.714, 8.797, 8.901], [7.937, 3.423, 7.321], [10.146, 2.842, 10.38], [8.584, 0.428, 7.571], [4.195, 0.764, 10.742], [3.7, 3.622, 10.119], [1.1, 7.158, 11.822], [6.418, 3.913, 7.144], [10.377, 4.962, 6.61], [2.784, 7.264, 5.719], [4.453, 7.314, 10.716], [10.354, 6.624, 12.702], [8.113, 5.036, 12.68], [0.102, 2.049, 15.514], [0.256, 6.779, 8.941], [6.443, 10.049, 12.502], [8.719, 6.391, 14.884], [2.973, 2.084, 7.023], [9.525, 7.702, 9.425], [0.846, 8.879, 5.377], [0.885, 0.534, 13.256], [8.918, 4.305, 6.366], [9.594, 3.258, 15.213], [3.582, 0.331, 24.559], [10.202, 7.329, 23.096], [6.068, 2.08, 22.796], [8.34, 5.885, 16.826], [6.066, 5.579, 22.803], [7.568, 7.35, 20.464], [10.042, 2.186, 18.844], [2.181, 7.464, 20.4], [1.215, 10.482, 16.979], [4.687, 9.09, 18.836], [0.817, 9.078, 22.803], [7.223, 5.336, 18.622], [0.814, 5.58, 22.809], [3.403, 5.669, 20.51], [6.694, 0.964, 13.275], [2.289, 2.08, 24.188], [5.944, 0.386, 19.358], [8.831, 3.828, 24.564], [8.791, 2.085, 22.6], [6.863, 7.652, 16.794], [2.512, 9.646, 14.913], [3.544, 2.086, 22.604], [10.033, 0.451, 20.869], [10.202, 3.829, 23.093], [6.01, 3.728, 19.314], [6.5, 5.249, 15.864], [0.564, 3.918, 18.116], [8.715, 2.128, 20.495], [6.067, 9.078, 22.8], [4.65, 2.099, 19.009], [9.918, 3.871, 20.932], [3.543, 9.077, 22.607], [3.58, 3.829, 24.562], [8.789, 5.578, 22.607], [2.288, 5.578, 24.192], [3.496, 9.076, 20.531], [5.501, 3.159, 14.412], [8.685, 9.116, 20.502], [2.288, 9.078, 24.191], [0.686, 0.484, 18.892], [8.831, 0.332, 24.554], [8.829, 7.329, 24.566], [7.537, 9.078, 24.188], [4.698, 7.267, 20.901], [10.205, 0.33, 23.087], [6.389, 3.828, 24.613], [3.539, 5.578, 22.606], [7.539, 2.08, 24.184], [3.579, 7.328, 24.561], [4.955, 0.33, 23.089], [6.392, 0.331, 24.614], [1.139, 3.828, 24.62], [8.623, 5.512, 20.487], [7.537, 5.578, 24.191], [10.01, 7.226, 20.923], [3.012, 5.833, 17.189], [1.142, 0.33, 24.614], [1.139, 7.331, 24.623], [6.389, 7.33, 24.616], [3.069, 0.253, 11.81], [1.887, 5.172, 19.173], [7.182, 2.042, 19.09], [4.951, 3.829, 23.088], [8.791, 9.075, 22.605], [4.727, 4.134, 20.854], [1.441, 4.801, 16.618], [0.817, 2.081, 22.8], [4.952, 7.327, 23.09], [7.404, 3.873, 20.754], [0.582, 7.258, 19.118], [2.332, 10.372, 19.652], [4.731, 0.502, 16.929], [3.831, 2.194, 17.243], [9.352, 9.425, 10.566], [2.117, 2.402, 18.092], [4.464, 5.63, 18.717], [7.486, 0.24, 20.728], [2.917, 1.797, 15.52], [9.219, 7.691, 17.385], [3.261, 9.125, 16.839], [4.848, 0.101, 20.964], [1.977, 7.538, 17.684], [6.7, 1.073, 15.424], [6.001, 7.29, 18.976], [2.538, 6.844, 12.452], [5.841, 7.199, 14.68], [4.091, 7.16, 16.113], [9.835, 5.594, 18.724], [4.047, 4.102, 16.463], [7.001, 3.187, 12.803], [8.04, 10.048, 16.209], [4.554, 2.377, 10.787], [1.491, 0.68, 15.16], [7.769, 9.402, 11.846]]}, "structure_after_r2SCAN": {"cell_angstrom": [10.5, 10.5, 30.0], "elements": "Si Si O O Si O O Si O Si Si Si O O O O Si Si O O O O Si O O O O O Si O Si O O O O O Si O Si O Si O O O O O O O O O Si O Si Si Si Si O Si O O O O O Si Si O O O O O O Si O Hf O Hf O O O O O O O O O Hf O Hf Hf O O O O O O Hf Hf O Hf Hf O O O O O O Hf Hf O Hf Hf Hf O O Hf O Hf O O Hf O Hf O O Hf Hf O Hf O O O O O O Hf O O O O Hf O Hf O O Ta Sm O O O O O Sm O O Sm Sm O Sm O O O Sm O O Ta O", "tags": "0110000100011010001011010101101001010110101110000001011100011110110101012221211111212112122112121111211222211121222122222222121122211122112211111111111111111111111111", "positions_angstrom": [[4.136, 7.156, 6.576], [5.691, 4.321, 15.372], [7.646, 1.981, 10.876], [8.192, 3.64, 8.894], [0.783, 10.255, 6.228], [3.46, 0.611, 9.26], [5.888, 6.121, 8.794], [3.988, 6.242, 11.85], [10.328, 5.417, 8.173], [1.398, 2.364, 6.721], [1.23, 7.497, 6.147], [8.363, 9.103, 16.605], [7.699, 9.696, 18.014], [1.045, 3.868, 6.297], [2.19, 3.054, 9.944], [9.166, 0.664, 9.093], [3.33, 0.616, 7.652], [4.938, 7.411, 9.191], [8.423, 3.043, 14.117], [4.761, 0.127, 7.113], [10.335, 4.721, 13.52], [9.551, 4.378, 16.081], [5.347, 4.935, 7.772], [5.402, 10.436, 11.182], [4.253, 4.158, 8.682], [10.515, 9.511, 18.625], [7.31, 9.97, 7.329], [1.304, 6.535, 10.176], [9.375, 5.971, 13.12], [4.71, 5.647, 6.457], [8.704, 2.323, 9.801], [0.608, 2.029, 8.102], [0.932, 1.259, 5.592], [0.939, 0.635, 10.368], [3.703, 7.352, 8.135], [3.684, 4.829, 11.136], [5.804, 9.42, 7.397], [5.415, 9.436, 13.824], [1.517, 10.533, 11.803], [8.168, 1.87, 6.947], [0.917, 2.121, 9.709], [9.794, 10.191, 6.824], [6.11, 3.355, 16.618], [5.126, 6.016, 12.899], [1.209, 8.936, 11.447], [0.265, 6.257, 5.704], [1.03, 7.616, 7.776], [5.348, 8.243, 6.329], [2.071, 10.156, 7.246], [5.714, 8.797, 8.901], [7.937, 3.423, 7.321], [10.128, 2.83, 10.361], [8.584, 0.428, 7.571], [4.176, 0.848, 10.728], [3.678, 3.641, 10.095], [1.267, 7.295, 11.62], [6.418, 3.913, 7.144], [10.377, 4.962, 6.61], [2.784, 7.264, 5.719], [4.446, 7.336, 10.707], [10.317, 7.052, 12.293], [8.048, 5.527, 12.342], [0.398, 2.478, 14.921], [0.256, 6.779, 8.941], [6.236, 10.166, 12.602], [8.896, 6.756, 14.452], [2.973, 2.084, 7.023], [9.582, 7.727, 9.544], [0.846, 8.879, 5.377], [0.519, 0.573, 12.928], [8.918, 4.305, 6.366], [9.839, 3.632, 14.629], [3.823, 0.691, 23.962], [10.443, 7.689, 22.498], [6.309, 2.44, 22.198], [8.61, 6.174, 16.436], [6.307, 5.938, 22.206], [7.804, 7.713, 19.864], [10.181, 2.532, 18.259], [2.407, 7.839, 19.741], [1.124, 10.718, 16.529], [4.823, 9.478, 18.217], [1.058, 9.437, 22.206], [7.453, 5.659, 18.086], [1.056, 5.94, 22.212], [3.604, 6.032, 19.947], [6.75, 1.083, 13.13], [2.53, 2.44, 23.59], [6.11, 0.719, 18.752], [9.072, 4.188, 23.967], [9.032, 2.444, 22.003], [7.219, 7.966, 16.2], [2.224, 9.707, 14.224], [3.785, 2.446, 22.006], [10.239, 0.831, 20.296], [10.443, 4.189, 22.495], [6.178, 4.075, 18.767], [6.743, 5.516, 15.363], [0.786, 4.242, 17.608], [8.874, 2.471, 19.906], [6.308, 9.438, 22.203], [4.761, 2.415, 18.525], [10.16, 4.232, 20.315], [3.784, 9.437, 22.01], [3.821, 4.189, 23.965], [9.03, 5.938, 22.01], [2.529, 5.938, 23.595], [3.673, 9.456, 19.932], [5.639, 3.313, 14.14], [8.898, 9.459, 19.92], [2.529, 9.438, 23.594], [0.885, 0.866, 18.452], [9.072, 0.692, 23.957], [9.07, 7.689, 23.968], [7.778, 9.437, 23.591], [4.897, 7.62, 20.318], [10.446, 0.689, 22.49], [6.63, 4.188, 24.016], [3.78, 5.938, 22.008], [7.78, 2.44, 23.587], [3.82, 7.688, 23.963], [5.196, 0.69, 22.492], [6.633, 0.691, 24.016], [1.38, 4.187, 24.022], [8.866, 5.85, 19.92], [7.778, 5.938, 23.593], [10.264, 7.53, 20.296], [3.19, 6.182, 16.639], [1.383, 0.69, 24.016], [1.38, 7.691, 24.026], [6.63, 7.69, 24.019], [3.027, 0.574, 11.844], [2.082, 5.519, 18.613], [7.347, 2.371, 18.49], [5.192, 4.189, 22.491], [9.032, 9.435, 22.008], [4.926, 4.489, 20.3], [1.579, 5.166, 16.088], [1.058, 2.441, 22.203], [5.193, 7.687, 22.492], [7.621, 4.203, 20.174], [0.808, 7.638, 18.454], [2.501, 10.844, 19.298], [5.218, 0.897, 16.52], [4.03, 2.499, 16.756], [9.228, 9.349, 10.907], [2.279, 2.696, 17.549], [4.661, 5.884, 18.148], [7.711, 0.58, 20.11], [3.101, 1.589, 15.247], [9.551, 7.995, 16.892], [3.884, 9.374, 15.765], [5.087, 0.418, 20.376], [2.283, 7.958, 17.035], [7.147, 1.51, 15.262], [6.173, 7.65, 18.351], [2.569, 6.823, 12.431], [6.462, 7.381, 13.99], [4.464, 7.23, 15.556], [10.036, 5.915, 18.116], [4.093, 4.353, 15.886], [6.945, 3.503, 12.399], [8.546, 10.281, 15.568], [4.615, 2.438, 10.708], [1.433, 0.796, 14.809], [7.426, 9.082, 12.193]]}, "notes_on_the_results": {"known_limit": "Where our DFT code holds a lanthanide's 4f shell in the core, it uses pslibrary's PAW files with an added f projector. That projector was set by agreement with VASP, so a repeat in VASP isn't wholly independent. "}, "run_times": ["melt and quench of 2 cells with the learned potential PET-MAD, 64 runs (166 atoms): 3,091 to 5,809 s each on 4 vCPUs (AMD EPYC, Intel Xeon).", "r²SCAN relaxation in our DFT code, 128 runs (166 atoms): 147 to 1,119 s each on 16 vCPUs (AMD EPYC, Intel Xeon).", "HSE06 single point in our DFT code, 4 runs (166 atoms): 480 to 665 s each on 16 vCPUs (AMD EPYC)."]}